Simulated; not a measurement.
{"formula": "Ca2PdPt3As4", "space_group": "P-4m2", "property": "Bader charges", "method": {"name": "r²SCAN, with Bader's analysis of the density", "program": "our DFT code", "known_error": "In our tests on over 100 crystals, our DFT code's and VASP's mean charges of an element differed by 0.01 e in the median, and by about 0.3 e at most, in perchlorates, where our DFT code's match a calculation with all the electrons."}, "notes": ["Sites are numbered by element in the order of the structure's list, and are given only where an element's atoms differ by 0.05 e or more.", "A Bader charge is not an oxidation state: in a salt it's usually smaller, and in an alloy it also counts how the atoms share the space.", "Our own script averages the atoms' charges, and gives any maximum of the density on a bond between two like atoms of a non-metal or metalloid to those atoms.", "Electrons between the atoms, as in an electride, count as an atom's unless the density has a maximum there.", "The values leave out spin–orbit coupling."], "structure": {"cell": {"a": 4.386, "c": 9.985}, "sites": [["Ca", "2g", 0, 0.5, 0.2477], ["Pd", "1a", 0, 0, 0], ["Pt", "1b", 0.5, 0.5, 0], ["Pt", "2g", 0, 0.5, 0.623], ["As", "1c", 0.5, 0.5, 0.5], ["As", "1d", 0, 0, 0.5], ["As", "2g", 0, 0.5, 0.8665]], "relaxed_in": "r²SCAN", "starting_structure": "a calculated one from the Alexandria database"}, "values": {"mean_charges_e": {"Ca": 1.47, "Pd": -0.29, "Pt": -0.78, "As": -0.08}, "charges_of_unlike_sites_e": {"Pt1": -0.69, "Pt2": -0.83, "As1": 0.03, "As2": 0.03, "As3": -0.18}, "mean_basin_volumes_Å3": {"Ca": 13.9, "Pd": 19.4, "Pt": 23.2, "As": 18.8}}, "ground_state": {"method": "r²SCAN", "program": "our DFT code", "energy_above_hull_meV_per_atom": 98, "magnetic_order": "none"}, "run_times": {"this_property": ["Our DFT code, r²SCAN single point with Bader charges (10 atoms, 486 k-points): 42 s on 4 vCPUs (AMD EPYC)."]}}